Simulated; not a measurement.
{"formula": "Hf3Rh5", "space_group": "Pbam", "property": "optical response and colour of a metal", "method": {"name": "r²SCAN", "program": "dft", "known_error": "In our tests on 21 metals, its reflectance near 633 nm missed the measured one by 4 percentage points in the median, but by 19 to 28 in copper, TiN and AuAl₂, and in an earlier test by 38 in VN."}, "notes": ["The spectrum is that of independent particles, without local fields or spin–orbit coupling. The free electrons' damping isn't calculated, but taken as 0.1 eV. The transitions between bands are smeared by 0.1 eV, and their lifetimes, which would smooth peaks and dips, are left out.", "A reflectance is a flat surface's at normal incidence, and the colour is that of its mirror reflection in daylight. They and ε are means over polarisations. The film is free-standing and has that mean ε, and the sunlight is AM1.5G. The sphere is far smaller than the wavelength, and a value for a range is a mean over photon energy.", "The lowest plasmon is taken as the first energy at which ε₁ rises through zero with an ε₂ under 2, or under 5 if that zero is sharp. The strongest peak of energy loss can lie far higher. Over 8 eV ε₁ often grazes zero, so the plasmon can be many eV wide, and another zero could have counted. Its energy hasn't been tested against measurement."], "values": {"unscreened_plasma_energy_of_free_electrons_eV": 3.04, "least_unscreened_plasma_energy_over_polarisations_eV": 2.81, "polarisation_of_plasmon_and_onset": "along c", "lowest_plasmon_eV": 12.17, "interband_onset_eV": null, "reflectance_percent": {"450 nm": 47, "550 nm": 51, "633 nm": 56, "650 nm": 55}, "permittivity_at_633_nm": {"ε1": 3.5, "ε2": 26}, "interband_ε2": {"0.5 eV": 45, "0.75 eV": 47, "1 eV": 42, "1.25 eV": 34, "1.5 eV": 29, "2 eV": 25, "3 eV": 18, "5 eV": 15}, "colour_CIELAB": {"L*": 77, "a*": 2, "b*": 4, "C*": 5}, "sunlight_absorbed_by_an_opaque_piece_percent": 44, "daylight_through_a_10_nm_film_percent": 21, "width_of_hyperbolic_range_eV": 0.0, "absorption_of_a_small_sphere_in_water_um2_per_um3": {"400 to 700 nm": 12, "700 to 1350 nm": 4.2}, "mean_interband_ε2_from_800_to_2500_nm": 39}, "structure": {"cell": {"a": 5.577, "b": 10.843, "c": 4.264}, "sites": [["Hf", "2a", 0, 0, 0], ["Hf", "4h", 0.1567, 0.3544, 0.5], ["Rh", "2c", 0, 0.5, 0], ["Rh", "4g", 0.1009, 0.7577, 0], ["Rh", "4h", 0.1832, 0.1073, 0.5]], "relaxed_in": "r²SCAN", "starting_structure": "a calculated one from the Materials Project"}, "ground_state": {"method": "r²SCAN", "program": "dft", "energy_above_hull_meV_per_atom": 0, "magnetic_order": "none"}, "notes_on_the_results": {"notes": ["The free electrons' plasma energy is 3.04 eV (3.1 along a, 2.8 along b and 3.2 along c). The plasmon is given for light polarised along c, where the crystal conducts best. That polarisation's ε₁ first rises through zero at 0.85 eV, but with an ε₂ of 39 that is too damped to count as a plasmon. The lowest zero that is sharp, or has little loss, is the plasmon at 12.17 eV.", "For light polarised along c, the ε₂ of the transitions between bands is already over 1 at 0.3 eV, the lowest energy that is looked at, so no onset is given. A clear window, in which it stays under 1 just above the plasmon, is looked for only where the plasmon lies under 5 eV.", "At 633 nm, depending on the polarisation, it reflects 58% along a, 56% along b and 53% along c, a contrast of 5 points.", "The absorption of a small sphere of it in water has no strong, clear peak between 0.5 and 5 eV, but rises to 35 μm² per μm³ by 5 eV. The sphere's plasmon needs ε₁ near −3.5 and a small ε₂.", "From 4.08 eV to 4.69 eV, ε₁ is negative for one polarisation and positive for another, and that is the widest of several such stretches. But to count as hyperbolic it has to be larger in size than ε₂ in both, and no such range is 0.05 eV wide. Within that stretch it comes nearest at 4.24 eV, where ε is 1.8 + 15i along a, 4.1 + 16i along b and −0.80 + 15i along c."]}, "run_times": {"this_property": ["r²SCAN single point with independent-particle optics (16 atoms, 240 k-points, 158 empty bands): 1.7 h on 16 vCPUs (AMD EPYC)."]}}